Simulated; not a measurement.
{"formula": "Ba2YMoO6", "space_group": "P2_1/c", "property": "electric field gradients and quadrupole couplings", "method": {"name": "r²SCAN+U (U = 2.7 eV on Mo)", "program": "dft", "known_error": "In our tests on 74 crystals, none a known magnet or with a U, 83 quadrupole couplings lay typically 10% from the measured ones, but small ones can be far off, and in four salts with nearly degenerate d orbitals Fe's Mössbauer splittings were mostly 1.6 to 3 times too large."}, "notes": ["The gradients are for atoms at rest. Vzz is the tensor's principal value of largest size. A coupling is the size of eQVzz/h, for the isotope's tabulated quadrupole moment Q (Stone, IAEA, INDC(NDS)-0833, 2021). A site's number counts its element's sites in the structure's order.", "The gradients are those of the magnetic state, whose order, uneven filling of the orbitals or slight distortion can give a site a gradient or an asymmetry that the structure's symmetry forbids. Where it makes a site's atoms differ, the largest is given. An NQR line leaves out the hyperfine field of that order, which would split it.", "The remaining notes are on the crystal's structure and ground state.", "The crystal's structure is within 0.1 Å of space group C2/m.", "The gap in r²SCAN+U may be too narrow, but a U on Mo or W can also open a gap in a crystal that is really a metal.", "r²SCAN+U can choose the wrong magnetic order, or give one to a crystal that really has none.", "A U can give moments to a compound with one d electron that really has none, as it does the metal SrVO₃, and VO₂, whose ions really pair."], "caution": "The crystal's structure or ground state is in some doubt; see the notes after the results.", "values": {"sites": {"Ba": {"Vzz_1e21_V_per_m2": 2.34, "asymmetry": 0.22, "isotope": "137Ba", "quadrupole_coupling_size_MHz": 13.4, "highest_NQR_line_MHz": 6.74}, "Y": {"Vzz_1e21_V_per_m2": 5.58, "asymmetry": 0.45}, "Mo": {"Vzz_1e21_V_per_m2": 8.48, "asymmetry": 0.09, "isotope": "95Mo", "quadrupole_coupling_size_MHz": 4.51, "highest_NQR_line_MHz": 1.35}, "O1": {"Vzz_1e21_V_per_m2": -2.09, "asymmetry": 0.11, "Vzz_axis": "at 87° to its shortest bond (to Mo)", "isotope": "17O", "quadrupole_coupling_size_MHz": 1.3, "highest_NQR_line_MHz": 0.388}, "O2": {"Vzz_1e21_V_per_m2": -0.26, "asymmetry": 0.24, "Vzz_axis": "towards a neighbouring Mo", "isotope": "17O", "quadrupole_coupling_size_MHz": 0.16, "highest_NQR_line_MHz": 0.047}, "O3": {"Vzz_1e21_V_per_m2": -1.81, "asymmetry": 0.67, "Vzz_axis": "at 88° to its shortest bond (to Mo)", "isotope": "17O", "quadrupole_coupling_size_MHz": 1.12, "highest_NQR_line_MHz": 0.313}}}, "structure": {"cell": {"a": 5.938, "b": 5.929, "c": 10.334, "beta": 125.05}, "sites": [["Ba", "4e", 0.2504, -0.0001, 0.7501], ["Y", "2a", 0, 0, 0], ["Mo", "2d", 0.5, 0, 0.5], ["O", "4e", 0.2522, 0.2384, 0.4903], ["O", "4e", 0.2623, 0.771, 0.4912], ["O", "4e", 0.2812, -0.0005, 0.2626]], "relaxed_in": "r²SCAN+U (U = 2.7 eV on Mo)", "starting_structure": "a guess, made by putting other elements into a known structure and scaling its cell"}, "ground_state": {"method": "r²SCAN+U", "program": "dft", "energy_above_hull_meV_per_atom": 0, "magnetic_order": "ferromagnetic"}, "notes_on_the_results": {"notes": ["By Löwdin's projections, O1's p orbital along the axis of Vzz holds 1.70 electrons, and the two across it 1.64 each on average; O2's p orbital along the axis of Vzz holds 1.64 electrons, and the two across it 1.65 each on average; O3's p orbital along the axis of Vzz holds 1.70 electrons, and the two across it 1.64 each on average. These counts move charge from anions to cations, so they compare only between sites with like neighbours, and to about 0.03 electron. In our tests an imbalance of under 0.2 electron followed the gradient poorly.", "The remaining notes are on the crystal's structure and ground state.", "The electrons with a U may settle in several states, and this is the lowest that a search found in this cell."]}, "run_times": {"this_property": ["r²SCAN+U single point with electric field gradients (20 atoms, 160 k-points, spin-polarised): 67 s on 16 vCPUs (Intel Xeon).", "r²SCAN+U single point (20 atoms, 160 k-points, spin-polarised): 78 s on 16 vCPUs (Intel Xeon).", "Together these used 39 vCPU-minutes."]}}